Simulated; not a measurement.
{"material": "amorphous La₂Hf₂O₇", "defect": "N in place of O", "method": "These results are calculated by density functional theory, in the hybrid HSE06 unless a key names another functional. The film is modelled by 6 periodic cells, with no surface, which were chosen from 8 for a low energy and a wide gap. First the learned potential PET-MAD-S 1.6 quenched them from the melt at about 80 K/ps, with springs to keep hot anions from pairing. r²SCAN then aged each by keeping whichever of over 100 local disturbances lowered it, and r²SCAN+rVV10 relaxed it to zero stress. Plain r²SCAN then relaxed its atoms once more. Each site is a random O atom of a cell. The film only relaxes about the defect, and isn't melted or annealed with it, so an impurity that was there during growth may be bonded otherwise. Our plane-wave PAW DFT code relaxed each charge at fixed volume and spin, first in r²SCAN (500 eV) from distorted starts and from the neighbouring charges' structures, and then in HSE06 (450 eV) from the best of those, at Γ. Spin–orbit coupling and zero-point motion are left out. Charged cells have Kumagai and Oba's correction, and vertical levels that of Gake et al., both in our own code, with the film's dielectric constants from perturbation theory in r²SCAN, at Γ in one to three of its cells.", "known_error": "In our tests, mostly on vacancies, H and main-group guests in oxides and nitrides, a site's thermodynamic level in HSE06 moved by 0.05 eV in VASP at the same structures (root mean square), by 0.2 in a cell four times as large, and by 0.2 with 60% more starts, which moved a mean of six sites by 0.1. Most hardly moved, and a few by 1 eV or more. Those starts moved HSE06's vertical levels by 0.4 eV, and formation energies in both HSE06 and r²SCAN by 0.2, apart from two sites in Si₃N₄. Where we compared them, HSE06's gaps of such cells lay from about 1.5 eV under measured ones (SiO₂ and AlN) to about 1 over (Nb₂O₅), so whether a level near an edge is in a real film's gap isn't settled.", "check_against_measurements": "In HSE06, eleven vertical levels in amorphous oxides were 0.9 eV from measured absorption, photoemission and detrapping energies (root mean square), which misses our bar of 0.6, though an absorption also has the attraction that these leave out. The error in a change was 1.2 eV, against 2.1 for predicting none. HSE06's thermodynamic levels in two silicate glasses failed against redox potentials in melts: under 80% of pairs were in order, and changes were worse than predicting none. A melt compensates each charge and these cells don't, and the errors follow the defect's charge, by about 1 eV for each unit.", "definitions": "A level is the Fermi level at which two relaxed charges are equal in energy, whatever barrier lies between them. A vertical level keeps the atoms of its first charge, and has no attraction between electron and hole. Each method's edges are its own highest filled and lowest empty levels of the same cell with nothing added. They can be tail states, and they and the film's own traps can lie on the miscoordinated atoms that a fast quench leaves. U is the level at which a charge gains an electron less that at which it loses one. It is given only at sites where every carrier is on or beside the defect, so its mean needn't be the difference of the mean levels. A carrier counts as spread if under about half of it lies in a sphere of 15 atoms' volume. So small a cell can't hold a shallow, hydrogen-like state. A state with no unpaired electron is spin-restricted. Each method has its own state of each charge, which is the lowest that it found, except that one with a spread carrier has to be 0.7 eV lower to count, and one with a carrier trapped elsewhere 0.5 eV. Charges that weren't tried can be lower, as the film itself can trap further carriers. A bond is any contact within 0.45 Å of the covalent radii's sum that no third atom bridges at over 80°. Formation energies have the Fermi level at the method's own valence edge, and exchange atoms with N₂ molecules and O₂ molecules. They leave out what the glass itself gained, where undoing the defect shows a gain. An atom's spin or share is that in its Voronoi cell.", "charges_tried": ["+1", "0", "−1"], "site": "1 of 6", "place_angstrom": [1.77, 3.29, 0.6], "bonds_of_the_O_that_was_there_in_r2scan": "Hf at 1.97, La at 2.39, La at 2.45 Å", "the_host_cells_atoms_by_number_of_bonds_in_r2scan": {"Hf": {"6": 19, "7": 1}, "La": {"5": 1, "6": 3, "7": 10, "8": 6}, "O": {"3": 19, "4": 50, "5": 1}}, "structure_before_relaxing_made_from_the_r2scan_host": {"lattice_angstrom": [[11.608, 0.095, 0.041], [0.098, 11.899, -0.053], [0.039, -0.054, 11.783]], "positions_angstrom": {"Hf1": [2.3, 10.76, 7.06], "Hf2": [0.79, 4.84, 4.9], "Hf3": [5.36, 8.16, 6.42], "Hf4": [9.33, 5.96, 0.59], "Hf5": [12.0, 3.34, 2.04], "Hf6": [7.18, 4.64, 6.72], "Hf7": [10.53, 9.94, 8.45], "Hf8": [11.01, 7.3, 10.28], "Hf9": [6.46, 11.43, 2.83], "Hf10": [2.31, 1.45, 9.1], "Hf11": [8.48, 4.21, 9.74], "Hf12": [7.86, 10.2, 6.38], "Hf13": [11.11, 9.93, 4.59], "Hf14": [5.86, 2.86, 3.51], "Hf15": [9.37, 4.67, 3.54], "Hf16": [5.29, 5.91, 8.94], "Hf17": [5.64, 5.4, 0.43], "Hf18": [10.75, 1.04, 11.01], "Hf19": [11.95, 11.83, 1.99], "Hf20": [5.27, 2.53, 9.49], "La21": [11.95, 7.47, 2.62], "La22": [5.07, 8.8, 0.74], "La23": [3.11, 9.66, 3.96], "La24": [3.27, 1.43, 1.13], "La25": [8.85, 1.22, 4.67], "La26": [11.21, 3.37, 7.79], "La27": [3.75, 5.93, 3.11], "La28": [5.24, 10.35, 9.31], "La29": [2.32, 4.95, -1.04], "La30": [9.91, 7.21, 6.02], "La31": [0.83, 1.23, 5.16], "La32": [8.38, 0.95, 8.76], "La33": [7.75, 7.97, 9.56], "La34": [5.32, 0.71, 6.45], "La35": [3.8, 4.11, 6.44], "La36": [8.78, 10.27, 12.15], "La37": [7.78, 2.22, 0.89], "La38": [1.71, 7.23, 7.32], "La39": [1.63, 10.26, 10.71], "La40": [7.38, 8.02, 3.5], "O41": [5.92, 3.92, 1.78], "O42": [-0.69, 1.63, 12.9], "O43": [8.58, 3.53, 7.79], "O44": [11.54, 5.56, 6.75], "O45": [3.67, 5.67, 0.75], "O46": [4.19, 15.46, 3.96], "O47": [1.38, 4.94, 2.91], "O48": [5.87, 10.18, 6.88], "O49": [4.84, 4.4, 10.46], "O50": [3.82, 1.71, 10.62], "O51": [5.62, 1.35, 1.9], "O52": [7.48, 5.73, 8.66], "O53": [8.1, 0.23, 2.09], "O54": [2.48, 5.85, 5.37], "O55": [5.7, 3.97, 8.1], "O56": [7.17, 2.68, 10.26], "O57": [1.06, -1.17, 5.42], "O58": [7.46, 10.51, 4.42], "O59": [8.72, 0.52, 11.18], "O60": [1.48, 3.27, 9.17], "O61": [9.97, 2.69, 9.98], "O62": [3.13, 11.29, 8.85], "O63": [11.04, 11.21, 0.35], "O64": [1.2, 12.61, 10.5], "O65": [10.79, 6.0, 4.16], "O66": [0.92, 9.56, 8.04], "O67": [3.4, 5.74, 8.36], "O68": [8.04, 3.09, 3.33], "O69": [9.97, 9.96, 6.36], "O70": [3.36, 8.91, 6.64], "O71": [5.82, 6.83, 1.88], "O72": [8.41, 5.35, 5.27], "O73": [10.23, 4.37, 1.59], "O74": [0.47, -2.08, 2.81], "O75": [10.11, 7.82, 8.42], "O76": [3.9, 2.15, 7.91], "O77": [10.5, -0.09, 9.21], "O78": [8.98, 7.74, 11.55], "O79": [10.99, 9.3, 10.36], "O80": [1.21, 6.81, 9.69], "O81": [12.95, 1.63, 2.8], "O82": [5.53, 7.96, 8.49], "O83": [10.8, 11.91, 3.81], "O84": [3.54, 11.6, 5.65], "O85": [11.29, 6.77, 0.47], "O86": [1.33, 0.75, 7.48], "O87": [7.07, 9.62, 1.88], "O88": [7.77, 0.34, 6.58], "O89": [7.76, 4.86, -0.12], "O90": [0.42, 8.12, 5.25], "O91": [6.01, 0.71, 8.83], "O92": [3.73, 9.47, 10.88], "O93": [9.95, 5.5, 10.23], "O94": [1.49, 3.3, 5.99], "O95": [6.71, 9.75, -0.85], "O96": [11.01, 3.4, 4.01], "O97": [6.22, 1.01, 4.32], "O98": [8.61, 6.21, 2.43], "O99": [5.6, 6.07, 6.63], "O100": [8.39, 10.16, 8.48], "O101": [2.1, 11.41, 1.05], "O102": [6.24, 3.32, 5.58], "O103": [7.49, 8.18, 6.09], "O104": [-1.85, 8.52, 3.77], "O105": [2.62, 7.84, 2.62], "O106": [5.87, 6.81, 10.77], "O107": [10.42, 1.79, 6.3], "O108": [4.63, 10.61, 2.49], "O109": [5.01, 8.07, 4.44], "N110": [1.77, 3.29, 0.6]}}, "gap_in_hse06_ev": 5.25, "gap_in_r2scan_ev": 4.15, "levels": [{"charges": "+1/0", "above_valence_edge_in_hse06_ev": 2.21, "below_conduction_edge_in_hse06_ev": 3.03, "above_valence_edge_in_r2scan_ev": 1.26}, {"charges": "0/−1", "above_valence_edge_in_hse06_ev": 2.47, "below_conduction_edge_in_hse06_ev": 2.77, "above_valence_edge_in_r2scan_ev": 1.7}], "vertical_levels": [{"from_charge": "0", "to_charge": "+1", "above_valence_edge_in_hse06_ev": 0.19, "below_conduction_edge_in_hse06_ev": 5.05}, {"from_charge": "0", "to_charge": "−1", "above_valence_edge_in_hse06_ev": 3.77, "below_conduction_edge_in_hse06_ev": 1.47}, {"from_charge": "−1", "to_charge": "0", "above_valence_edge_in_hse06_ev": 1.19, "below_conduction_edge_in_hse06_ev": 4.06}], "u_by_charge_in_hse06_ev": {"0": 0.26}, "states_in_hse06": [{"charge": "+1", "unpaired_electrons": 0, "carriers": "on or beside the defect", "lowest_of_the_charges_tried_at_fermi_levels": "below 2.21 eV", "formation_energy_in_hse06_ev": 3.18, "formation_energy_in_r2scan_ev": 4.06, "correction_included_in_hse06_ev": 0.07, "bonds_of_the_added_N": "O at 1.47, Hf at 2.10, La at 2.44, La at 2.51 Å", "new_bonds_between_anions": ["O45–N110 at 1.47 Å"], "other_minima": [{"uncorrected_energy_over_this_in_hse06_ev": 0.86, "unpaired_electrons": 2}], "unpaired_electrons_tried_in_either_method": [0, 2], "starts": {"HSE06": 2, "r²SCAN": 14}, "largest_force_ev_per_angstrom": 0.045, "relaxed_positions_of_atoms_that_moved_over_0.15_angstrom": {"Hf17": [5.72, 5.22, 0.33], "La27": [3.62, 5.79, 3.11], "La29": [2.23, 4.91, -1.28], "O42": [-0.53, 1.72, 12.8], "O45": [3.12, 4.72, 0.94], "O71": [5.34, 6.61, 1.66], "N110": [2.11, 3.65, 0.82]}}, {"charge": "0", "unpaired_electrons": 1, "carriers": "on or beside the defect", "lowest_of_the_charges_tried_at_fermi_levels": "above 2.21 eV and below 2.47 eV", "formation_energy_in_hse06_ev": 5.39, "formation_energy_in_r2scan_ev": 5.32, "bonds_of_the_added_N": "Hf at 2.07, La at 2.44, La at 2.49 Å", "atoms_with_most_spin": [{"atom": "N110", "spin": 0.88}], "unpaired_electrons_tried_in_either_method": [1], "starts": {"HSE06": 1, "r²SCAN": 11}, "largest_force_ev_per_angstrom": 0.04}, {"charge": "−1", "unpaired_electrons": 0, "lowest_of_the_charges_tried_at_fermi_levels": "above 2.47 eV", "formation_energy_in_hse06_ev": 7.87, "formation_energy_in_r2scan_ev": 7.03, "correction_included_in_hse06_ev": 0.08, "bonds_of_the_added_N": "Hf at 1.95, La at 2.31, La at 2.32 Å", "unpaired_electrons_tried_in_either_method": [0], "starts": {"HSE06": 1, "r²SCAN": 7}, "largest_force_ev_per_angstrom": 0.036}]}